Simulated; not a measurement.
{"formula": "Rb2PbGeO4", "space_group": "Pmmn", "property": "refractive index and optical absorption", "method": {"name": "r²SCAN by independent particles, moved to HSE06's gap, without excitons, local fields, phonons or spin–orbit coupling", "program": "dft", "known_error": "In our tests on 54 crystals with direct gaps over 1.2 eV, it missed the refractive index measured below the gap by 3% on average, while Abbe numbers were about a quarter too high, and absorption near the edge was often only half the measured."}, "notes": ["The onsets share the error of HSE06's gap. In our tests on 56 compounds of Tl, Pb or Bi, HSE06 without spin–orbit coupling missed the measured gap by 0.5 eV on average, and was usually too wide.", "Coordinates of k are in the reciprocal axes of the conventional cell.", "The remaining notes are on the crystal's structure and ground state.", "The gap in r²SCAN is typically 20 to 30% too narrow, by our tests.", "With spin–orbit coupling a gap in r²SCAN is usually too narrow, so it needn't be nearer the real one than the gap without."], "caution": "Some of these results are doubtful; see the notes after them.", "values": {"refractive_index_at_long_wavelengths": 1.85, "electronic_permittivity": 3.41, "refractive_index_at_589_nm": 1.9, "refractive_index_at_589_nm_by_polarisation": {"along a": 1.88, "along b": 1.93, "along c": 1.87}, "birefringence_at_long_wavelengths": 0.051, "birefringence_at_589_nm": 0.062, "abbe_number": 24, "onset_of_direct_absorption_at_1_per_μm_eV": 4.48, "onset_above_band_gap_eV": 0.01, "onset_of_direct_absorption_at_10_per_μm_eV": 4.64, "direct_absorption_at_589_nm_per_μm": 0, "efficiency_of_an_ideal_solar_cell_0.5_μm_thick_by_direct_absorption_percent": 0.0}, "structure": {"origin_choice": 2, "cell": {"a": 5.99, "b": 8.011, "c": 6.429}, "sites": [["Rb", "4e", 0.25, 0.0121, 0.2404], ["Pb", "2a", 0.25, 0.25, 0.7445], ["Ge", "2b", 0.25, 0.75, 0.6586], ["O", "4e", 0.25, 0.5644, 0.801], ["O", "4f", 0.5107, 0.25, 0.5076]], "relaxed_in": "r²SCAN", "starting_structure": "a calculated one from the Alexandria database"}, "ground_state": {"method": "r²SCAN", "program": "dft", "energy_above_hull_meV_per_atom": 25, "magnetic_order": "none"}, "notes_on_the_results": {"notes": ["Every transition is moved up by 0.76 eV, which makes the least direct gap 4.48 eV, as in HSE06. That is also its band gap, to within 0.02 eV.", "The transition across r²SCAN's least direct gap, at the zone-boundary point k = (0.5, 0.5, 0), is allowed: its Kane energy 2|p|²/m is 1.72 eV, as a mean over polarisations (1.6 along a, 3.6 along b and 0.00 along c). Several states lie at each end, and the Kane energy is summed over those at one end.", "The polarisations' onsets lie close together: their spread, from where one reaches 1 per μm to where all do, is 0.02 eV.", "Up to 11 eV, the mean ε₂, smoothed by 0.1 eV, has peaks of 5.3 at 6.2 eV and 2.8 at 8.8 eV.", "Spin–orbit coupling, which is left out, narrows the least direct gap by 0.23 eV, and may move the onsets by as much."]}, "run_times": {"this_property": ["HSE06 single point with band energies (16 atoms, 24 k-points, bands at 5 k-points): 20 s on 16 vCPUs (AMD EPYC).", "r²SCAN single point with independent-particle optics (16 atoms, 72 k-points, 36-point k-mesh for the optics, 131 bands, k·p interpolation between the k-points): 69 s on 4 vCPUs (Intel Xeon).", "r²SCAN single point with independent-particle optics (16 atoms, 72 k-points, 1 k-point for the optics, 33 empty bands): 34 s on 4 vCPUs (Intel Xeon).", "Together these used 12 vCPU-minutes."]}}